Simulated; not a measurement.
{"formula": "TiNb2Se6", "space_group": "C2/m", "property": "one free layer's structure and bands, and the energy to peel it off the crystal", "method": {"name": "r²SCAN+rVV10", "program": "dft", "known_error": "In our tests its exfoliation energies lay within the wide scatter of measurements for three crystals and 35% under the one measurement for a fourth, and of gapless layers only graphene has been compared, whose work function it put 0.3 eV too low."}, "notes": ["The layer's values leave out spin–orbit coupling.", "The shortest contact between the crystal's layers is Se–Se.", "The layer was relaxed with about 14 Å of vacuum between its images, keeping its symmetry, and wasn't tested for distortions or unstable vibrations. Its cell is converged to about 0.3% by its stress, with any steps made between relaxations in fixed cells.", "The space group and the ground state are the bulk crystal's, as are the sizes of the errors in the later notes, though their warnings about the method hold for the layer too."], "caution": "Some of these results are doubtful; see the notes after them.", "structure": {"free_layer": {"layer_group_in_its_standard_setting": "c2/m11", "cell": {"a": 3.501, "b": 9.289, "gamma": 100.86}, "columns": ["element", "x", "y", "height_Å"], "atoms": [["Ti", 0.0, 0.0, 0.0], ["Nb", 0.668, 0.336, -0.013], ["Nb", 0.332, 0.664, 0.013], ["Se", 0.2227, 0.4455, -1.656], ["Se", 0.89, 0.78, -1.591], ["Se", 0.554, 0.108, -1.571], ["Se", 0.446, 0.892, 1.571], ["Se", 0.11, 0.22, 1.591], ["Se", 0.7773, 0.5545, 1.656]], "relaxed_in": "r²SCAN+rVV10"}, "bulk_crystal": {"cell": {"a": 13.815, "b": 3.501, "c": 8.689, "beta": 109.46}, "sites": [["Ti", "2a", 0, 0, 0], ["Nb", "4i", 0.3305, 0, 0.6631], ["Se", "4i", 0.0249, 0, 0.3058], ["Se", "4i", 0.3122, 0, 0.3563], ["Se", "4i", 0.3615, 0, 0.9755]], "relaxed_in": "r²SCAN+rVV10", "starting_structure": "a calculated one from the Alexandria database"}}, "values": {"exfoliation_energy_meV_per_Å2": 24.3, "exfoliation_energy_meV_per_atom": 86, "exfoliation_energy_from_a_better_stacking_meV_per_Å2": 24.6, "layer_band_gap_eV": 0.0, "layer_states_at_fermi_level_per_eV_per_atom": 0.55, "layer_work_function_eV": 5.18, "layer_magnetic_order": "none", "layer_thickness_between_outermost_nuclei_Å": 3.31, "layer_strain_when_freed_percent": 0.0, "layer_spacing_in_the_crystal_Å": 6.2, "shortest_contact_between_layers_Å": 3.57}, "ground_state": {"method": "r²SCAN+rVV10", "program": "dft", "energy_above_hull_meV_per_atom": 35, "magnetic_order": "none"}, "notes_on_the_results": {"notes": ["By an estimate from runs of rigid layers, the crystal would gain 0.3 meV/Å² by sliding its layers to another stacking."]}, "run_times": {"this_property": ["r²SCAN+rVV10 single point, 13 runs (9 atoms): from 13 s (96 k-points, cell with vacuum) to 34 s (1,056 k-points) on 16 vCPUs (AMD EPYC), summing to 5.5 min.", "r²SCAN+rVV10 relaxation in a fixed cell, 4 runs (9 atoms, 96 k-points, cell with vacuum): from 16 s (4 steps) to 22 s (6 steps) on 16 vCPUs (AMD EPYC), summing to 75 s.", "r²SCAN+rVV10 single point with band energies (9 atoms, 96 k-points, bands at 114 k-points, cell with vacuum): 17 s on 16 vCPUs (AMD EPYC).", "Together these used 1.9 vCPU-hours."]}}